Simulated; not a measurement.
{"fragment": "Ta(CH3O)3(NH3)", "formula": "TaC3H12NO3", "face": "ε-TaN(10-11)", "about": "Part of a network of reactions for the thermal atomic layer deposition of TaN on itself. The slab was cut from the crystal at rev-vdW-DF2's lattice (a = 5.210, c = 2.913 Å), and is 9.2 Å thick, with its lowest 58% of atoms held and N outermost. In rev-vdW-DF2 it had the lowest surface energy of 12 endings with the film's own formula, of 4 low-index faces that aren't polar, each in its smallest cell. In rev-vdW-DF2's tests of this slab with Cl, CO and an adatom, a finer k-mesh than the energies' moved an energy of adsorption by up to 0.02 eV (0.7%), a wider cell (where the site was the same) by 0.006 eV (0.3%), and more held layers by 0.03 eV (1.1%), where the percentages are of those energies' mean size. Vibrations are taken on a rigid slab, so by the reduced mass the stretch of a bond to one of its N, other than H's, can be a quarter or more too low. The film is taken to be this form of the crystal, though it may grow in another, or be amorphous.", "method": "Plane-wave PAW DFT. rev-vdW-DF2 made the structures and vibrations, from starts that learned potentials proposed, and r²SCAN+rVV10, optB88-vdW and RPBE are single points on those structures. optB88-vdW is close kin to rev-vdW-DF2, so their agreement shows little, and RPBE has no dispersion, so it binds large fragments too weakly. A star marks what is adsorbed. Each fragment is alone in its cell on a clean face, where a film that grows is crowded and rough. Energies are electronic, with no zero-point energy unless they say so. The slab is Ta48N48, with its lowest 56 atoms held, in a cell of 1.12 nm² by 27.5 Å, with a dipole correction. Its k-mesh is 2×2 shifted for structures and 3×3 shifted for energies, which are extrapolated from a Gaussian smearing of 0.2 eV. Each energy had a search for lower electronic states. rev-vdW-DF2's also tested for a magnet, and the other methods have spin only where it found one. Free molecules and solids were relaxed in rev-vdW-DF2 too, in cells and meshes of their own, and each method has one cutoff for them and the slab. Atoms count as bonded within 1.22 times the sum of their covalent radii plus 0.1 Å, and hollows of different stacking aren't told apart. Wavenumbers are with the slab held still, so by the reduced mass the stretch of a bond to one of its atoms is too low, by up to about half where that atom is much the lighter.", "search": "The learned potential PET-MAD relaxed 112 starts, which were made by docking it at random sites. It then tried 96 changes to the lowest. Another learned potential relaxed 144 more starts. DFT relaxed 5 of the proposed structures.", "known_errors": ["Against 9 binding energies of H, O and small molecules on Ru, Rh and Ir, derived from measurements, the mean absolute error was 0.33 eV (29% of the mean size) in rev-vdW-DF2, 0.49 (43%) in r²SCAN+rVV10, 0.33 (29%) in optB88-vdW and 0.29 (25%) in RPBE. In rev-vdW-DF2, all of them were too strong. RPBE's error is mostly that of NH₃ and two alkanes, which it binds too weakly or not at all. In rev-vdW-DF2, 7 differences between them of over 0.2 eV (0.61 on average) were 25% off, and 100% had the right sign. So rev-vdW-DF2 missed our pass mark (0.2 eV and 25%, with differences under 50% off and 85% right in sign). Trends between faces are barely tested. No measured case had a halogen, a precursor or a large ligand, or was on Mo or a compound.", "In all 26 whole reactions that were checked against tabulated enthalpies (of metal halides, carbonyls and RuO₄), all four methods put the way from the gaseous precursor to the film too far uphill, by a mean 1.6 to 1.9 eV a molecule (47% to 57% of the mean size). Their spread doesn't show this error, and how it's shared among the steps is unknown.", "A random 75 early fragments were searched again, about three times as hard and from another seed. In rev-vdW-DF2 that found a state over 0.1 eV lower (3% of a mean formation energy) in 6 of them, by at most 0.8 eV. The larger ones among them had had about 50 to 65 starts on PET-MAD, where later ones have 112."], "first_starts_that_became_something_else_on_PET-MAD": {"Ta(CH3O)3* + NH3*": 12, "Ta(CH3O)2(NH3)* + CH3O*": 8, "Ta(CH3O)3(NH2)* + H*": 1}, "formation_energy_eV": {"reaction": "Ta(solid) + 3 CH4(g) + 3 H2O(g) + NH3(g) → Ta(CH3O)3(NH3)* + 4.5 H2(g)", "rev-vdW-DF2": -2.82, "r²SCAN+rVV10": -3.0, "optB88-vdW": -3.3, "RPBE": 0.25, "range": "3.55 eV, 152% of their mean size (0.48 eV without RPBE)", "signs": "differ, but only by RPBE's"}, "in_rev-vdW-DF2": {"bonded": "Ta to 1 N and 4 Ta; O to 1 Ta (×3)", "bonds_to_the_slab_Å": {"Ta1–N(s)": [2.19], "Ta1–Ta(s)": [2.72, 3.01, 3.23, 3.27], "O6–Ta(s)": [2.13], "O11–Ta(s)": [2.14], "O16–Ta(s)": [2.12]}, "own_bonds_Å": {"Ta1–O6": 2.07, "C2–O6": 1.43, "Ta1–O11": 2.13, "C7–O11": 1.43, "Ta1–O16": 2.12, "C12–O16": 1.43, "Ta1–N17": 2.26}, "bader_charge_e": -0.34, "bader_charges_e": {"Ta1": 1.57, "C2": 0.49, "O6": -1.17, "C7": 0.47, "O11": -1.19, "C12": 0.47, "O16": -1.16, "N17": -1.11}, "work_function_eV": {"clean": 4.28, "with_it": 2.73}, "d_band_centre_of_the_bonded_atoms_when_clean_eV": 0.9, "largest_move_of_a_slab_atom_Å": 0.16, "wavenumbers_cm-1": "65 84 90 109 119 130 134 149 160 162 176 187 199 211 221 249 288 310 318 329 376 380 388 408 475 610 672 994 997 1011 1120 1124 1127 1138 1148 1150 1205 1405 1407 1411 1414 1425 1427 1432 1438 1449 1550 1562 2899 2901 2912 2971 2977 2979 2985 3003 3004 3051 3354 3428", "poses_and_their_eV_above_it_on_the_structures_mesh": [["Ta to 1 N and 4 Ta; O to 1 Ta (×3)", 0.0], ["Ta to 1 N and 4 Ta; O to 1 Ta (×2)", 0.06], ["Ta to 1 N and 4 Ta; O to 1 Ta (×3)", 0.13], ["Ta to 2 N and 4 Ta; O to 2 Ta; O to 1 Ta", 0.33]], "structure_Å": "Ta1 0.00 0.00 1.27; C2 -2.77 0.76 2.43; H3 -2.18 0.62 3.35; H4 -3.74 0.24 2.53; H5 -2.96 1.83 2.25; O6 -2.06 0.19 1.32; C7 0.01 2.94 2.69; H8 0.15 2.34 3.60; H9 -0.84 3.63 2.85; H10 0.91 3.55 2.48; O11 -0.27 2.09 1.58; C12 -1.74 -2.43 2.36; H13 -1.65 -3.52 2.51; H14 -1.72 -1.92 3.33; H15 -2.69 -2.23 1.85; O16 -0.63 -2.00 1.57; N17 2.05 0.43 2.11; H18 2.39 -0.31 2.74; H19 2.66 0.39 1.26; H20 2.21 1.33 2.57; Ta(s) 0.90 0.21 -1.29; Ta(s) -2.52 0.18 -0.76; Ta(s) -0.30 2.77 -0.45; Ta(s) -0.37 -2.41 -0.49; N(s) 1.32 -1.33 0.14"}, "run_times": ["a search for a fragment's poses with the learned potential PET-MAD (116 atoms): 1,242 s on 16 vCPUs (AMD EPYC).", "relaxations with a learned potential, and not DFT (116 atoms): 47 s on one shared H100.", "rev-vdW-DF2 relaxation of a slab, 6 runs (96 to 116 atoms): 72 to 718 s each on 16 vCPUs (AMD EPYC, Intel Xeon).", "rev-vdW-DF2 single point on a slab, with a search for lower electronic states, 4 runs (96 to 116 atoms): 88 to 1,749 s each on 16 vCPUs (AMD EPYC, Intel Xeon).", "r²SCAN+rVV10 single point on a slab, with a search for lower electronic states, 2 runs (96 to 116 atoms): 280 to 575 s each on 16 vCPUs (AMD EPYC).", "optB88-vdW single point on a slab, with a search for lower electronic states, 2 runs (96 to 116 atoms): 117 to 127 s each on 16 vCPUs (AMD EPYC, Intel Xeon).", "RPBE single point on a slab, with a search for lower electronic states, 2 runs (96 to 116 atoms): 103 to 133 s each on 16 vCPUs (Intel Xeon).", "rev-vdW-DF2 force constants of an adsorbate by finite differences in the DFT code, 4 runs (116 atoms): 1,194 to 2,711 s each on 16 vCPUs (Intel Xeon)."]}